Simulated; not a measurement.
{"formula": "Lu2WO6", "space_group": "P2_12_12_1", "property": "point defect", "of": {"defect": "C on O's site", "site": ["O", "4a", 0.1778, 0.6381, 0.8182]}, "method": {"name": "r²SCAN supercell at one k-point, searched from several starting structures in PBEsol, relaxed in VASP, given its energies by single points in our DFT code, corrected for its size, and set against HSE06's band edges", "program": "VASP 6.6.1 for the supercells' structures, with our DFT code for their energies, our DFT code for the band edges and the permittivity, and pydefect 0.10.1 for the correction", "known_error": "Twenty-four acceptors' levels were 0.26 eV from measured ones on average, and mostly too deep; formation energies were 0.5 eV off for Schottky and Frenkel pairs, nearly all in halides, and a like calculation of neutral oxygen vacancies was 0.8 eV off. All those tests but the oxygen vacancies' had VASP's energies for the supercells, and not our DFT code's. The cells weren't relaxed again in our DFT code, which would usually change the energies only slightly. A capture's relaxation and emission peak are more sensitive to that."}, "notes": ["The remaining notes are on the crystal's structure and ground state.", "In a wide-gap oxide of Ti, V, Nb, Ta, Mo or W, the gap in r²SCAN is typically 0 to 15% below the measured edge of absorption, by our tests.", "With spin–orbit coupling a gap in r²SCAN is usually too narrow, so it needn't be nearer the real one than the gap without."], "caution": "The crystal's structure or ground state is in some doubt; see the notes after the results.", "values": {"host_band_gap_eV": 4.97, "stable_charges": null, "transition_levels": [{"charges": "+4/+1", "above_valence_band_eV": 2.75, "below_conduction_band_eV": 2.21}, {"charges": "+1/-2", "above_valence_band_eV": null, "below_conduction_band_eV": null}], "formation_energy_with_fermi_level_at_valence_band_top_eV": {"+4": null, "+3": null, "+2": null, "+1": null, "0": 4.71, "-1": 7.99, "-2": 11.24}, "formation_energy_with_fermi_level_in_mid_gap_eV": null, "growth_for_these_energies": {"favours_the_defect": "most", "chemical_potentials_from_elements_at_0_K_eV": {"C": 0.0, "O": -3.15}, "in_equilibrium_with": ["elemental C", "solid Lu₆WO₁₂ from the Materials Project", "solid WC from the Materials Project"]}, "unpaired_electrons": {"+4": 0, "+1": null, "-2": 0}}, "structure": {"cell": {"a": 5.135, "b": 8.94, "c": 9.753}, "sites": [["Lu", "4a", 0.0147, 0.1038, 0.4674], ["Lu", "4a", 0.04, 0.2194, 0.8736], ["W", "4a", 0.0376, 0.4948, 0.3448], ["O", "4a", 0.09, 0.8421, 0.032], ["O", "4a", 0.1778, 0.6381, 0.8182], ["O", "4a", 0.1776, 0.9543, 0.302], ["O", "4a", 0.1975, 0.6412, 0.2345], ["O", "4a", 0.2345, 0.1155, 0.0699], ["O", "4a", 0.2468, 0.5896, 0.4955]], "relaxed_in": "r²SCAN", "starting_structure": "a calculated one from the Alexandria database"}, "ground_state": {"method": "r²SCAN", "program": "our DFT code", "energy_above_hull_meV_per_atom": 25, "magnetic_order": "none"}, "notes_on_the_results": {"notes": ["Charges from +4 to −2 were calculated, in a supercell of 72 atoms whose images lie 10.3 Å apart. There, at one mean-value k-point, away from Γ, VASP relaxed 23 defect structures with PBEsol, and then, with r²SCAN, the best at each charge that the defect held. A relaxation stops, often at its first step in the second functional, once it is predicted to gain under 4 meV more in the first or 8 meV in the second, and that gain is counted. One that runs out of steps may have up to 50 meV left. The size correction (after Kumagai and Oba) uses a static permittivity of 17.1 to 19.3 by axis. Of three sites it is on the one that is lowest at a charge of −2, by 0.25 and 0.63 eV in PBEsol. Its other charges were started only there, and on another site its levels may differ. Of the six sites that O has, only three were calculated.", "Aligned by the mean electrostatic potential, HSE06's valence-band top lies 0.78 eV below r²SCAN's, and its conduction-band bottom 0.45 eV above r²SCAN's, whose gap is 3.73 eV with the supercell's settings. These values leave out spin–orbit coupling, which narrows the ground state's gap by 0.15 eV. Unless it is said below, a deep level stays put while those edges move, so its depth changes by that edge's shift.", "The formation energies and levels are from single points in our DFT code with r²SCAN, at the same k-point, on the structures that VASP relaxed: the perfect cell's and the defect's at charges of +4, +3, +2, +1, 0, −1 and −2. The elements' energies are our DFT code's too, as the chemical potentials are. The structures, the spins, the orbitals that decide which states count and the relaxation that follows a capture are VASP's. So are r²SCAN's own gap and band edges above, and the energy by which the perfect crystal traps a carrier, which therefore compares only roughly with the energies here.", "The level (+4/+1) takes more than one electron at once, but a charge between may be stable, so a negative U isn't shown. A charge between +1 and −2 may be stable too.", "At a charge of −2, it has 1 W at 1.80 Å and 2 Lu at 2.30 to 2.44 Å, where O had 1 W at 1.90 Å and 2 Lu at 2.30 to 2.33 Å, and lies 0.3 Å off the site. At a charge of +1, with one unpaired electron and 69% of the atoms' spin on one C, one W and one O, it has 1 O at 1.33 Å, 1 W at 2.00 Å and 1 Lu at 2.43 Å, where O had 1 W at 1.90 Å and 2 Lu at 2.30 to 2.33 Å (of which 1 Lu is now 2.58 Å away), and lies 0.5 Å off the site, and one O atom has moved 1.1 Å towards the defect's site. At a charge of +4, it has 2 O at 1.28 Å and 1 W at 2.03 Å, where O had 1 W at 1.90 Å and 2 Lu at 2.30 to 2.33 Å (of which 2 Lu are now 2.87 to 3.77 Å away), and lies 1.4 Å off the site, and one O atom has moved 1.5 Å towards the defect's site.", "At a charge of 0 it or the atoms near it can rearrange, but the best such structure that was found didn't come out stable: it has 1 O at 1.58 Å, 1 W at 1.88 Å and 1 Lu at 2.44 Å, where O had 1 W at 1.90 Å and 2 Lu at 2.30 to 2.33 Å (of which 1 Lu is now 2.60 Å away), and lies 0.6 Å off the site.", "O₂ is taken as no richer than at 1000 K and 1 bar, and all else is at 0 K. With the Fermi level near enough to the valence-band top its energy is below zero, so it would form until it had pushed the Fermi level back.", "The size correction reaches 1.5 eV, so the energy at a charge of +4 is less sure. No charge more positive than +4 was calculated, though it may reach one, so a level may be missing, and the formation energy too high. Only the nearest neighbours are listed, so longer bonds may be left out. In such a compound of W, HSE06's gap may be too wide as well as too narrow, and the levels' depths err with it. The edges' error also passes into the formation energies of charged states, and of those with a shallow or localised carrier.", "At one or more charges, the potentials at the distant atoms, on which the correction for the supercell's size is aligned, disagree among themselves. So that correction is unusually uncertain there, and the values that it's likeliest to spoil aren't given.", "With two or more holes, this defect may have a lower structure than the search found, since the atoms around it can then bond or move in more ways than were tried. So the values that this is likeliest to change aren't given, and the others are for the structures that were found.", "The remaining notes are on the crystal's structure and ground state.", "The crystal lies 25 meV per atom above another structure of this formula, a measured one (COD 7712111) in space group P2/c.", "The ground state's band edges weren't searched for again with spin–orbit coupling, so its gap with that may be too wide."]}, "run_times": {"this_property": ["Our DFT code, r²SCAN single point (36 atoms, 24 k-points): 34 s on 4 vCPUs (AMD EPYC).", "Our DFT code, HSE06 single point with band energies (36 atoms, 18 k-points, bands at 3 k-points): 5.7 min on 16 vCPUs (AMD EPYC).", "Our DFT code, r²SCAN single point with band energies (36 atoms, 54 k-points, bands at 4 k-points): 16 s on 16 vCPUs (AMD EPYC).", "Our DFT code, r²SCAN DFPT Γ-point phonons, permittivity and Born charges with their ground state (36 atoms, 24 k-points, further k-points of its own for the field's response): 3.0 min on 16 vCPUs (AMD EPYC).", "pydefect, finite-size charge corrections, 28 runs: 2 to 3 s each on 4 vCPUs (AMD EPYC), summing to 70 s.", "Our DFT code, r²SCAN single point, 8 runs (72 atoms, 1 k-point): from 29 s (charged cell) to 2.8 min (spin-polarised, charged cell) on 4 vCPUs (Intel Xeon), summing to 13 min.", "Its runs, timed or not, include those on the perfect crystal, and any on an element, but not those behind its hull of competing phases."]}}